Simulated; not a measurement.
{"formula": "Mg5ZnIn4", "space_group": "P4/mmm", "property": "electric field gradients and quadrupole couplings", "method": {"name": "r²SCAN", "program": "dft", "known_error": "In our tests on 74 crystals, 83 quadrupole couplings of various elements lay typically 10% from the measured ones, and within 25% four times in five, though small ones can be far off."}, "notes": ["The gradients are for atoms at rest. Vzz is the tensor's principal value of largest size. A coupling is the size of eQVzz/h, for the isotope's tabulated quadrupole moment Q (Stone, IAEA, INDC(NDS)-0833, 2021). A site's number counts its element's sites in the structure's order.", "Spin–orbit coupling is left out, which can move the gradients at and beside In. In our tests it moved some heavy elements' by next to nothing, and Bi's in Bi₂Se₃ by over half."], "caution": "Some of these results are doubtful; see the notes after them.", "values": {"sites": {"Mg1": {"Vzz_1e21_V_per_m2": null}, "Mg2": {"Vzz_1e21_V_per_m2": 0.17, "asymmetry": 0.0, "isotope": "25Mg", "quadrupole_coupling_size_MHz": 0.84, "highest_NQR_line_MHz": 0.252}, "Mg3": {"Vzz_1e21_V_per_m2": 0.27, "asymmetry": 0.0, "isotope": "25Mg", "quadrupole_coupling_size_MHz": 1.28, "highest_NQR_line_MHz": 0.384}, "Zn": {"Vzz_1e21_V_per_m2": null}, "In1": {"Vzz_1e21_V_per_m2": -3.97, "asymmetry": 0.0, "Vzz_axis": "along c", "isotope": "115In", "quadrupole_coupling_size_MHz": 74.0, "highest_NQR_line_MHz": 12.3}, "In2": {"Vzz_1e21_V_per_m2": -2.77, "asymmetry": 0.0, "Vzz_axis": "along c", "isotope": "115In", "quadrupole_coupling_size_MHz": 51.7, "highest_NQR_line_MHz": 8.61}}}, "structure": {"cell": {"a": 3.185, "c": 21.337}, "sites": [["Mg", "1a", 0, 0, 0], ["Mg", "2g", 0, 0, 0.208], ["Mg", "2g", 0, 0, 0.4181], ["Zn", "1d", 0.5, 0.5, 0.5], ["In", "2h", 0.5, 0.5, 0.104], ["In", "2h", 0.5, 0.5, 0.3118]], "relaxed_in": "r²SCAN", "starting_structure": "a calculated one from the Alexandria database"}, "ground_state": {"method": "r²SCAN", "program": "dft", "energy_above_hull_meV_per_atom": 24, "magnetic_order": "none"}, "notes_on_the_results": {"notes": ["In 10²¹ V/m², Vzz comes out as +0.14 (asymmetry 0.00) at Mg1 and −0.26 (asymmetry 0.00) at Zn. That isn't given as a value, since it changes much with the k-points.", "At In2, a coarser mesh of k-points changes the gradient by 7%.", "By Löwdin's projections, In1's p orbital along the axis of Vzz holds 1.14 electrons, and the two across it 0.83 each on average; In2's p orbital along the axis of Vzz holds 1.16 electrons, and the two across it 0.83 each on average. These counts move charge from anions to cations, so they compare only between sites with like neighbours, and to about 0.03 electron. In our tests such counts followed large changes of a gradient, but not always those of about 10%.", "At Mg2 and Mg3, a coarser mesh of k-points may change the gradient by up to a quarter, or by 0.04 × 10²¹ V/m² where it is small.", "The remaining notes are on the crystal's structure and ground state.", "The crystal's relaxation moved far from the starting structure."]}, "run_times": {"this_property": ["r²SCAN single point with electric field gradients (10 atoms, 1,944 k-points): 16 s on 16 vCPUs (Intel Xeon).", "r²SCAN single point with electric field gradients (10 atoms, 800 k-points): 22 s on 4 vCPUs (Intel Xeon).", "r²SCAN single point (10 atoms, 484 k-points): 18 s on 4 vCPUs (Intel Xeon).", "Together these used 6.9 vCPU-minutes."]}}